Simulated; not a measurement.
{"formula": "CaRuBN", "space_group": "P4/nmm", "property": "Bader charges", "method": {"name": "r²SCAN, with Bader's analysis of the density", "program": "our DFT code", "known_error": "In our tests on over 100 crystals, our DFT code's and VASP's mean charges of an element differed by 0.01 e in the median, and by about 0.3 e at most, in perchlorates, where our DFT code's match a calculation with all the electrons."}, "notes": ["A Bader charge is not an oxidation state: in a salt it's usually smaller, and in an alloy it also counts how the atoms share the space.", "Our own script averages the atoms' charges, and gives any maximum of the density on a bond between two like atoms of a non-metal or metalloid to those atoms.", "Electrons between the atoms, as in an electride, count as an atom's unless the density has a maximum there.", "The remaining notes are on the crystal's structure and ground state.", "r²SCAN can give a metal moments that are too large, or that the real one lacks, and can choose the wrong order."], "caution": "The crystal's structure or ground state is in some doubt; see the notes after the results.", "structure": {"origin_choice": 2, "cell": {"a": 3.59, "c": 8.04}, "sites": [["Ca", "2c", 0.25, 0.25, 0.3483], ["Ru", "2a", 0.75, 0.25, 0], ["B", "2c", 0.25, 0.25, 0.819], ["N", "2c", 0.25, 0.25, 0.6483]], "relaxed_in": "r²SCAN", "starting_structure": "a calculated one from the Alexandria database"}, "values": {"mean_charges_e": {"Ca": 1.5, "Ru": -0.19, "B": 0.8, "N": -2.11}, "mean_basin_volumes_Å3": {"Ca": 11.9, "Ru": 16.6, "B": 6.1, "N": 17.1}}, "ground_state": {"method": "r²SCAN", "program": "our DFT code", "energy_above_hull_meV_per_atom": 102, "magnetic_order": "ferromagnetic", "kind_of_order_is_decided_in_this_method": false}, "notes_on_the_results": {"notes": ["The remaining notes are on the crystal's structure and ground state.", "The magnetic order is undecided, since the lowest states are too close to rank with confidence.", "The ground state leaves out spin–orbit coupling, which is strong on Ru, and can change or remove the moments, and with them the order and any gap."]}, "run_times": {"this_property": ["Our DFT code, r²SCAN single point with Bader charges (8 atoms, 800 k-points, spin-polarised): 52 s on 4 vCPUs (Intel Xeon)."]}}